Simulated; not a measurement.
{"conductor": "Au (fcc)", "space_group": "Fm-3m (225)", "shape": "a free-standing (111) film", "atoms_in_the_bare_cut's_repeat": "Au5", "cover_on_the_upper_face": "Cl", "nominal_thickness_nm_at_r²SCAN's_lattice": 1.19, "series": ["The (111) films of Au (fcc), with Cl on the upper face", "Covers on the 1.19 nm (111) film of Au (fcc)"], "about": "The ballistic conductance counts the channels that are open along the current, with the atoms at rest. It's the most that this perfect periodic structure could pass, with ideal contacts, and isn't a resistivity: a real line conducts far less once it's longer than a mean free path, and roughness can scatter its surface's states most.", "method": "Plane-wave PAW DFT in VASP, in r²SCAN, PBEsol, RPBE and PBEsol+SOC, at 450 eV, with the datasets Cl and Au, about 13 Å of vacuum and no dipole correction. The structure is r²SCAN's, and in PBEsol and RPBE it's scaled evenly to that method's own bulk volume, without being relaxed again. PBEsol+SOC adds spin–orbit coupling to PBEsol's converged potential, without further self-consistency. The self-consistent run, which gives the work function, has a Gaussian smearing of 0.06 eV, and k-points that span 96 Å or more. In its fixed potential we took the bands and their slopes at 288 k-points in r²SCAN. Our own script then continued each level linearly across its cell of that mesh, found the chemical potential at 300 K, and averaged the number of open channels over the electrons' energies. The bulk's values are calculated likewise, along the same direction. The nominal thickness is that of a layer that holds the conductor's atoms at the bulk's mean volume for an atom. The adsorption energy is over the bare film and half of a molecule of Cl2, at 0 K and with no zero-point energy, so a negative one binds. 1 fΩ m² is 10⁻¹⁵ Ω m², and one quantum is 77.5 µS.", "structure_found_by": "It's a flat cut through the crystal. It keeps r²SCAN's bulk lattice along its plane, in the shortest repeat. PBEsol relaxed all its atoms, both as cut and from a shaken start with no symmetry. The shaken one ended no lower, to within 4 meV, so r²SCAN then relaxed the other. Longer repeats and other packings weren't searched, so it needn't be the lowest form, and a real film might reconstruct or break up. One Cl atom in each 2 of those repeats was then set on the upper face at 6 places in turn, and the whole film was shaken and relaxed in PBEsol. Those ended up to 0.14 eV apart, and r²SCAN relaxed the lowest, in any symmetry that it nearly had and that cost it no energy. It did the same for the next that was over 0.02 eV higher, and this is the lower of the two. Other coverages, other orders and starts beneath the face weren't tried. The cover has one atom in every 2 repeats of the bare film, or 6.8 per nm². It's perfectly ordered, so it changes the bands but scatters nothing. Its atoms lie 2.9 Å apart, in rows that are 5.1 Å apart and run at 60° to [10-1] and 30° to [1-21]. r²SCAN's relaxation has 0.1 eV of smearing, and k-points that span 40 Å or more. With those it also tried a start with parallel moments and one with mixed signs. No moment of 0.1 μB stayed that lowers the cell by 3 meV, so the final runs start with no spin.", "tests": "Our sums gave free electrons' exact conductance within 1% in one, two and three dimensions, but they can miscount at a node or a small gap, usually upwards, unless the mesh there is very fine. Several metals' bulk conductances are within about 1% of those that a second code, our DFT code, gave by another method, and CoSi's and CuAl2's within 3%. A finer mesh moved most tested bulks' by at most about 1%. In seven films, of Cu, Ru, Mo, NiAl, MoP, CoSi and NbAs, a cutoff of 600 eV, 5 Å more vacuum, denser k-points or a finer mesh for the bands moved r²SCAN's conductance by at most 1.1%, its excess energy by 0.4% and its work function by 0.03 eV (0.7%). ", "lab_check": "The conductance hasn't been checked against measurements. The work functions missed our check, on 24 clean faces of ten elements, in films of 1.5 nm or more, against Derry, Kern and Worth's recommended values (as arXiv:1902.07811 quotes them). On average r²SCAN's were 0.28 eV (5.9%) off, PBEsol's 0.20 eV (4.2%) and RPBE's 0.41 eV (8.7%), mostly too low, where our mark was 5%. Their changes between faces were 38 to 43% off, against a mark of 35%, though about 89% had the right sign.", "results": {"r²SCAN": {"ballistic_conductance_along": {"[10-1]": {"in_quanta_of_2e2_over_h_per_nm_of_width": 10.5, "per_area_of_the_cross_section_per_fOhm_m2": 0.685, "the_bulk's_per_fOhm_m2": 0.902, "over_the_bulk's": 0.759, "over_the_bare_film's": 0.735, "quanta_with_the_chemical_potential_shifted_by_eV": {"-0.2": 9.89, "-0.1": 10.2, "+0.1": 10.3, "+0.2": 9.77}, "conductivity_over_the_bulk's_if_all_states_had_one_lifetime": 0.535}, "[1-21]": {"in_quanta_of_2e2_over_h_per_nm_of_width": 11.4, "per_area_of_the_cross_section_per_fOhm_m2": 0.742, "the_bulk's_per_fOhm_m2": 0.865, "over_the_bulk's": 0.857, "over_the_bare_film's": 0.861, "quanta_with_the_chemical_potential_shifted_by_eV": {"-0.2": 11.0, "-0.1": 11.4, "+0.1": 11.2, "+0.2": 10.8}, "conductivity_over_the_bulk's_if_all_states_had_one_lifetime": 0.67}}, "density_of_states_at_the_chemical_potential_per_eV_and_atom_of_the_conductor": 0.362, "the_bulk's_density_of_states": 0.27, "mean_of_the_two_faces'_work_functions_eV": 5.73, "adsorption_energy_eV_per_atom": -0.65}, "PBEsol": {"lengths_scaled_by": 0.9891, "ballistic_conductance_along": {"[10-1]": {"in_quanta_of_2e2_over_h_per_nm_of_width": 10.8, "per_area_of_the_cross_section_per_fOhm_m2": 0.711, "the_bulk's_per_fOhm_m2": 0.918, "over_the_bulk's": 0.774, "over_the_bare_film's": 0.759, "quanta_with_the_chemical_potential_shifted_by_eV": {"-0.2": 10.1, "-0.1": 10.5, "+0.1": 10.2, "+0.2": 9.96}, "conductivity_over_the_bulk's_if_all_states_had_one_lifetime": 0.529}, "[1-21]": {"in_quanta_of_2e2_over_h_per_nm_of_width": 11.9, "per_area_of_the_cross_section_per_fOhm_m2": 0.781, "the_bulk's_per_fOhm_m2": 0.883, "over_the_bulk's": 0.884, "over_the_bare_film's": 0.905, "quanta_with_the_chemical_potential_shifted_by_eV": {"-0.2": 11.4, "-0.1": 11.7, "+0.1": 11.5, "+0.2": 11.4}, "conductivity_over_the_bulk's_if_all_states_had_one_lifetime": 0.678}}, "density_of_states_at_the_chemical_potential_per_eV_and_atom_of_the_conductor": 0.397, "the_bulk's_density_of_states": 0.284, "mean_of_the_two_faces'_work_functions_eV": 5.64, "adsorption_energy_eV_per_atom": -0.61}, "RPBE": {"lengths_scaled_by": 1.0173, "ballistic_conductance_along": {"[10-1]": {"in_quanta_of_2e2_over_h_per_nm_of_width": 10.3, "per_area_of_the_cross_section_per_fOhm_m2": 0.661, "the_bulk's_per_fOhm_m2": 0.873, "over_the_bulk's": 0.758, "over_the_bare_film's": 0.735, "quanta_with_the_chemical_potential_shifted_by_eV": {"-0.2": 9.65, "-0.1": 9.96, "+0.1": 10.0, "+0.2": 9.7}, "conductivity_over_the_bulk's_if_all_states_had_one_lifetime": 0.536}, "[1-21]": {"in_quanta_of_2e2_over_h_per_nm_of_width": 11.4, "per_area_of_the_cross_section_per_fOhm_m2": 0.731, "the_bulk's_per_fOhm_m2": 0.836, "over_the_bulk's": 0.874, "over_the_bare_film's": 0.878, "quanta_with_the_chemical_potential_shifted_by_eV": {"-0.2": 10.9, "-0.1": 11.2, "+0.1": 11.0, "+0.2": 10.6}, "conductivity_over_the_bulk's_if_all_states_had_one_lifetime": 0.679}}, "density_of_states_at_the_chemical_potential_per_eV_and_atom_of_the_conductor": 0.404, "the_bulk's_density_of_states": 0.295, "mean_of_the_two_faces'_work_functions_eV": 5.56, "adsorption_energy_eV_per_atom": -0.25}, "PBEsol+SOC": {"lengths_scaled_by": 0.9891, "ballistic_conductance_along": {"[10-1]": {"in_quanta_of_2e2_over_h_per_nm_of_width": 10.2, "per_area_of_the_cross_section_per_fOhm_m2": 0.672, "the_bulk's_per_fOhm_m2": 0.917, "over_the_bulk's": 0.733, "over_the_bare_film's": 0.713, "quanta_with_the_chemical_potential_shifted_by_eV": {"-0.2": 9.8, "-0.1": 10.3, "+0.1": 10.1, "+0.2": 10.1}, "conductivity_over_the_bulk's_if_all_states_had_one_lifetime": 0.515}, "[1-21]": {"in_quanta_of_2e2_over_h_per_nm_of_width": 11.2, "per_area_of_the_cross_section_per_fOhm_m2": 0.735, "the_bulk's_per_fOhm_m2": 0.884, "over_the_bulk's": 0.832, "over_the_bare_film's": 0.841, "quanta_with_the_chemical_potential_shifted_by_eV": {"-0.2": 11.1, "-0.1": 11.1, "+0.1": 11.2, "+0.2": 11.2}, "conductivity_over_the_bulk's_if_all_states_had_one_lifetime": 0.636}}, "density_of_states_at_the_chemical_potential_per_eV_and_atom_of_the_conductor": 0.386, "the_bulk's_density_of_states": 0.3}}, "agreement_on_the_conductance_per_area": {"[10-1]": {"range_across_methods_as_percent_of_their_mean": 7, "it_is": "below the bulk's in every method"}, "[1-21]": {"range_across_methods_as_percent_of_their_mean": 7, "it_is": "below the bulk's in every method"}}, "inside_the_film": {"about": "In r²SCAN. The shares of the conductance along [10-1] weigh each state by its projections on the atoms' spheres, which favour d orbitals.", "layers": 5, "spacings_of_the_top_layers_in_the_bulk_and_here_A": [[2.383, 2.36], [2.383, 2.381], [2.383, 2.371]], "the_cover": {"atoms_per_nm2": 6.8, "height_over_the_conductor's_highest_atom_A": 2.0, "bonds_within_1.25_times_its_shortest_A": {"Au": [2.51, 2.52]}, "percent_of_the_conductance": 9.4}, "percent_of_the_conductance_by_layer_from_the_top": [["Au2", 15.1], ["Au2", 18.6], ["Au2", 18.9], ["Au2", 18.9], ["Au2", 19.1]]}, "structure_in_r²SCAN": {"repeat_A": [[4.3776, 2.5274, 0.0], [-1.4592, 2.5274, 0.0]], "currents'_directions": {"[10-1]": [1.0, 0.0, 0.0], "[1-21]": [0.0, -1.0, 0.0]}, "atoms_A": [["Au", 1.44, 0.796, 7.477], ["Au", -0.036, -0.055, 9.884], ["Au", 2.841, 1.614, 12.251], ["Au", 1.38, 0.754, 14.669], ["Au", -0.06, 0.071, 16.967], ["Au", 2.899, 3.323, 7.469], ["Au", 1.426, 2.476, 9.874], ["Au", 4.326, 4.141, 12.249], ["Au", 2.819, 3.318, 14.593], ["Au", 1.329, 2.546, 17.015], ["Cl", 2.848, 2.526, 19.014]]}, "notes_on_the_results": {"doubts": ["Cl atoms this close in their rows probably repel one another, so they bind more weakly than in a sparser cover, and their overlap may be much of the change in conductance."]}, "run_times": ["r²SCAN relaxation of a bulk crystal, in VASP, 2 runs (1 atoms): 11 to 29 s each on 16 vCPUs (AMD EPYC, Intel Xeon).", "r²SCAN bands of a bulk crystal, in VASP (1 atoms): 140 s on 16 vCPUs (AMD EPYC).", "PBEsol relaxation of a bulk crystal, in VASP, 2 runs (1 atoms): 5 to 12 s each on 16 vCPUs (AMD EPYC).", "PBEsol bands of a bulk crystal, in VASP (1 atoms): 50 s on 16 vCPUs (AMD EPYC).", "RPBE relaxation of a bulk crystal, in VASP, 2 runs (1 atoms): 8 to 11 s each on 16 vCPUs (AMD EPYC).", "RPBE bands of a bulk crystal, in VASP (1 atoms): 76 s on 16 vCPUs (Intel Xeon).", "PBEsol bands with spin–orbit coupling of a bulk crystal, in VASP (1 atoms): 169 s on 16 vCPUs (Intel Xeon).", "PBEsol relaxation of a film, in VASP, 10 runs (5 to 11 atoms): 44 to 1,760 s each on 16 vCPUs (AMD EPYC, Intel Xeon).", "r²SCAN relaxation of a film, in VASP, 3 runs (5 to 11 atoms): 159 to 1,891 s each on 16 vCPUs (AMD EPYC).", "r²SCAN single point of a film, in VASP, 7 runs (5 to 11 atoms): 107 to 1,197 s each on 16 vCPUs (AMD EPYC, Intel Xeon).", "r²SCAN bands of a film, in VASP, 2 runs (5 to 11 atoms): 216 to 4,384 s each on 16 vCPUs (AMD EPYC).", "r²SCAN single point of a bulk crystal, in VASP (1 atoms): 215 s on 16 vCPUs (AMD EPYC).", "PBEsol bands of a film, in VASP, 2 runs (5 to 11 atoms): 96 to 1,921 s each on 16 vCPUs (AMD EPYC).", "PBEsol single point of a bulk crystal, in VASP (1 atoms): 62 s on 16 vCPUs (AMD EPYC).", "RPBE bands of a film, in VASP, 2 runs (5 to 11 atoms): 227 to 2,982 s each on 16 vCPUs (AMD EPYC).", "RPBE single point of a bulk crystal, in VASP (1 atoms): 89 s on 16 vCPUs (AMD EPYC).", "PBEsol bands with spin–orbit coupling of a film, in VASP, 2 runs (5 to 11 atoms): 335 to 4,399 s each on 16 vCPUs (AMD EPYC).", "r²SCAN relaxation of a molecule, in VASP, 2 runs (2 atoms): 20 to 36 s each on 16 vCPUs (Intel Xeon).", "r²SCAN single point of a molecule, in VASP (2 atoms): 18 s on 16 vCPUs (AMD EPYC).", "PBEsol single point of a film, in VASP (5 atoms): 221 s on 16 vCPUs (AMD EPYC).", "PBEsol relaxation of a molecule, in VASP, 2 runs (2 atoms): 10 to 11 s each on 16 vCPUs (Intel Xeon).", "PBEsol single point of a molecule, in VASP (2 atoms): 6 s on 16 vCPUs (Intel Xeon).", "RPBE single point of a film, in VASP (5 atoms): 107 s on 16 vCPUs (AMD EPYC).", "RPBE relaxation of a molecule, in VASP, 2 runs (2 atoms): 8 to 14 s each on 16 vCPUs (AMD EPYC).", "RPBE single point of a molecule, in VASP (2 atoms): 9 s on 16 vCPUs (AMD EPYC)."]}